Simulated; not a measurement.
{"material": "amorphous Ge₃₄Sb₃₄Se₃₂", "nominal_atomic_percent": {"Ge": 34.0, "Sb": 34.0, "Se": 32.0}, "how_its_cells_were_made": "A learned potential (a NEP) cooled 6 melts of about 100 atoms (starting temperature 1200 K) at 0.7 K/ps, under 0.3 GPa, and another, PET-MAD, annealed them. VASP, in r²SCAN+rVV10 without spin, then relaxed each glass's atoms and volume at 0 K. The melts were cooled under a load, which was chosen to bring six trial glasses near their measured densities. So fast a quench leaves more disorder than a real glass has, and the composition may really crystallise or unmix.", "cell": "Number 4 of 6. One cell's values scatter about the glass's.", "atoms_in_the_cell": {"Ge": 34, "Sb": 34, "Se": 32}, "structure": {"method": "A learned potential's quench, last relaxed in r²SCAN+rVV10 by our DFT code.", "cubic_cell_side_angstrom": 14.125, "positions_angstrom": {"Ge": [[6.07, 1.08, 4.7], [9.23, 7.59, 3.16], [7.23, 6.04, 5.91], [8.31, 0.04, 5.46], [13.62, 13.27, 0.73], [13.31, 11.97, 6.54], [12.91, 2.99, 0.77], [10.39, 6.66, 11.64], [6.84, 8.13, 8.49], [13.21, 8.52, 8.59], [7.84, 6.44, 13.94], [11.81, 12.91, 13.16], [0.79, 2.8, 8.5], [5.63, 5.59, 0.72], [11.08, 4.67, 3.51], [4.18, 12.83, 6.14], [0.59, 1.34, 0.45], [2.22, 11.37, 9.71], [12.02, 3.14, 11.14], [11.65, 8.44, 10.47], [1.44, 9.38, 1.32], [4.27, 5.48, 7.72], [0.31, 10.67, 8.32], [3.93, 9.02, 0.93], [13.41, 1.77, 3.88], [7.68, 4.38, 8.8], [4.64, 14.03, 11.25], [9.9, 3.55, 7.35], [6.08, 12.13, 10.57], [7.87, 0.71, 12.52], [7.31, 12.13, 8.44], [11.81, 2.05, 5.71], [13.01, 4.54, 12.99], [2.15, 2.08, 12.75]], "Sb": [[5.69, 10.96, 0.18], [7.82, 0.6, 8.18], [8.74, 12.81, 2.12], [2.82, 7.42, 4.34], [6.46, 1.0, 0.68], [10.77, 12.78, 6.77], [3.37, 5.27, 11.2], [12.02, 13.99, 2.7], [9.93, 11.09, 14.05], [10.53, 11.14, 3.77], [0.54, 1.07, 10.75], [9.32, 10.38, 7.86], [4.18, 13.46, 13.92], [2.8, 13.95, 9.29], [4.04, 9.52, 9.0], [10.57, 1.16, 12.75], [3.5, 3.94, 2.45], [1.0, 8.82, 12.84], [2.5, 1.23, 2.33], [13.26, 9.71, 5.11], [6.23, 2.1, 10.88], [1.47, 11.99, 2.08], [10.42, 13.97, 9.32], [5.14, 3.19, 13.41], [6.48, 11.25, 2.97], [0.75, 6.57, 7.79], [13.25, 12.54, 10.9], [11.6, 6.62, 14.02], [10.52, 1.96, 1.4], [1.32, 12.62, 5.02], [2.13, 7.63, 10.05], [1.58, 11.59, 12.28], [1.56, 1.38, 5.09], [11.95, 2.0, 8.37]], "Se": [[11.67, 8.44, 6.74], [1.34, 4.51, 13.01], [4.42, 7.25, 13.43], [9.42, 2.25, 5.12], [4.91, 8.08, 2.91], [8.22, 7.56, 11.8], [5.25, 9.98, 11.3], [8.1, 12.54, 11.84], [8.0, 5.61, 3.72], [11.68, 10.2, 1.67], [10.32, 10.42, 10.26], [8.79, 6.49, 7.68], [5.71, 7.79, 6.25], [1.52, 9.44, 6.49], [11.53, 7.09, 3.26], [8.36, 8.45, 1.13], [13.84, 4.82, 9.47], [8.72, 9.36, 4.64], [12.57, 9.32, 12.55], [4.68, 1.07, 6.66], [1.0, 7.33, 2.5], [2.79, 4.83, 4.81], [3.25, 3.49, 9.25], [11.82, 4.55, 5.98], [13.59, 4.02, 2.89], [5.76, 6.13, 9.7], [9.63, 4.94, 0.44], [4.82, 13.3, 3.6], [10.04, 4.51, 10.68], [5.85, 3.0, 3.19], [6.22, 11.46, 6.42], [6.2, 4.04, 6.67]]}}, "density": {"method": "The volume that VASP's r²SCAN+rVV10 gave after the learned potential's quench.", "known_error": "It was about 4% under the measured density in 32 chalcogenide glasses and films.", "g_per_cm3": 5.38}, "thermal_conductivity": {"method": "Calculated by the harmonic theory of Allen and Feldman, in r²SCAN+rVV10 without spin, by our plane-wave PAW DFT code. That relaxed the cell's atoms again at its volume, to 0.003 eV/Å, and found its force constants by perturbation theory, at 300 eV and Γ. They were interpolated to 4×4×4 wavevectors, with the long-ranged forces of the Born charges. A mode's diffusivity sums its couplings to the others by the heat flux, and we gave that sum's delta function a Gaussian's standard deviation of 0.38 meV, which is four spacings of the lower half of the modes. The modes have Bose–Einstein statistics, and the structure is frozen at every temperature. Anharmonicity, the long free paths of sound waves, any electrons' heat and a film's interfaces are left out.", "known_error": "It usually reads low, and it failed its check on changes. For about 35 chalcogenide glasses and films at room temperature, it gave a median of about 0.75 of the measured value, and 0.6 to 1.15 for eight in ten. Most bulk selenides read about 0.7, as did Ge₂Sb₂Te₅, the best-measured film, while one laboratory's films and two Te-rich glasses mostly read high. It followed the changes among bulk Ge–Ga–Se glasses, but among like tellurides it did worse than assuming none. Other temperatures are unchecked, and many such glasses soften or crystallise below 600 K.", "at_300_k_w_per_m_k": 0.18, "along_x_y_and_z_at_300_k_w_per_m_k": [0.187, 0.172, 0.183], "by_temperature_w_per_m_k": {"100 K": 0.166, "150 K": 0.174, "200 K": 0.178, "250 K": 0.18, "300 K": 0.18, "400 K": 0.181, "500 K": 0.182, "600 K": 0.182}}, "dielectric_response": {"method": "Perturbation theory in r²SCAN+rVV10 by our DFT code, on one shifted k-point, with the ions' part from the harmonic modes at Γ. One soft mode can dominate that part in a cell.", "known_error": "These weren't checked against measurements, and defect levels in a quenched cell's gap can inflate them. In 99 chalcogenide cells the electronic constant was a median 6% above that of a method in VASP, and the static one 9%. In this cell, the program warned that the k-points may be too few for this response.", "electronic_dielectric_constant": 20.1, "static_dielectric_constant": 36.6, "mean_born_charges_e": {"Ge": 1.52, "Sb": 0.74, "Se": -2.39}}, "run_times": ["r²SCAN+rVV10 relaxation, perturbation theory with a field and Allen–Feldman sums in our DFT code (100 atoms): 1,168 s on 16 vCPUs (AMD EPYC)."]}